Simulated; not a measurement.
{"formula": "Ba6ZrO8", "space_group": "Fm-3m", "property": "Seebeck coefficient against doping and temperature", "of": {"carriers": "holes"}, "method": {"name": "Boltzmann equation at a constant relaxation time, on r²SCAN's bands with spin–orbit coupling", "program": "The DFT code and BoltzTraP2 26.3.1", "known_error": "In our only tests with gaps over 1 eV in r²SCAN, on three oxides and TiCoSb, whose gaps reach 2.2 eV, it fell short of all 14 measured coefficients, typically by a third."}, "notes": ["BoltzTraP2 interpolated the bands from 37 k-points that symmetry leaves distinct, and misses further points near the edges by about 2 meV.", "Each mass is that of one parabolic band with as many holes and the same conductivity or Seebeck coefficient.", "While one sign of carrier conducts, the coefficient depends on how the relaxation time changes with energy, and not on its length. The second set of values has scattering in proportion to the density of states, which in doped crystals missed measurements by more, nearly always falling short, and sometimes had the wrong sign.", "Doping only moves the Fermi level in the static crystal's bands, which is crude at 10²¹ per cm³. Phonon drag and polarons are left out, and whether the crystal can be so doped or so heated isn't calculated.", "The remaining notes are on the crystal's structure and ground state.", "The gap in r²SCAN is typically 20 to 30% too narrow, by our tests."], "caution": "Some of these results are doubtful; see the notes after them.", "structure": {"cell": {"a": 10.775}, "sites": [["Ba", "24d", 0, 0.25, 0.25], ["Zr", "4a", 0, 0, 0], ["O", "8c", 0.25, 0.25, 0.25], ["O", "24e", 0.2005, 0, 0]], "relaxed_in": "r²SCAN", "starting_structure": "a calculated one from the Materials Project"}, "values": {"net_doping_per_cm3": [1e+18, 1e+19, 1e+20, 1e+21], "seebeck_coefficient_microvolt_per_K": {"300 K": [642, 447, 275, 138], "600 K": [778, 580, 384, 198], "900 K": [829, 631, 433, 239]}, "seebeck_coefficient_with_scattering_by_density_of_states_microvolt_per_K": {"300 K": [479, 284, 116, 52], "600 K": [643, 446, 255, 105], "900 K": [729, 531, 335, 156]}, "conductivity_over_relaxation_time_1e18_per_ohm_m_s": {"300 K": [0.016, 0.16, 1.5, 14], "600 K": [0.012, 0.12, 1.2, 11], "900 K": [0.0094, 0.094, 0.93, 8.7]}, "fermi_level_below_the_valence_band_top_eV": {"300 K": [-0.11, -0.05, 0.02, 0.11], "600 K": [-0.31, -0.19, -0.07, 0.06], "900 K": [-0.54, -0.36, -0.18, 0.0]}, "conductivity_mass_in_electron_masses": {"300 K": [1.7, 1.7, 1.8, 2.0], "600 K": [2.3, 2.3, 2.3, 2.5], "900 K": [3.0, 3.0, 3.0, 3.2]}, "seebeck_mass_in_electron_masses": {"300 K": [3.2, 3.2, 3.9, 5.4], "600 K": [4.5, 4.6, 4.6, 4.7], "900 K": [4.5, 4.5, 4.5, 4.4]}, "highest_power_factor_over_relaxation_time_1e10_W_per_m_K2_s": {"300 K": 27, "600 K": 44, "900 K": 50}, "doping_at_that_power_factor_per_cm3": {"300 K": 1e+21, "600 K": 1e+21, "900 K": 1e+21}, "seebeck_coefficient_at_that_power_factor_microvolt_per_K": {"300 K": 138, "600 K": 198, "900 K": 239}, "gap_of_these_bands_eV": 2.95}, "ground_state": {"method": "r²SCAN", "program": "dft", "energy_above_hull_meV_per_atom": 57, "magnetic_order": "none"}, "notes_on_the_results": {"notes": ["The bands have a gap of 2.95 eV, against a gap of 3.02 eV without spin–orbit coupling.", "Within 0.3 eV of their top, the valence bands have maxima at Γ (one valley), at Γ (one valley, shared by 2 bands, 0.07 eV lower), at X (3 valleys, 0.07 eV lower), at X (3 valleys, 0.16 eV lower) and further off at other points. Valleys with a barrier of under 15 meV between them count as one.", "The highest power factor is sought among the dopings of 10¹⁷ to 10²¹ per cm³ that give the coefficient the carriers' own sign, and leave the Fermi level within 0.5 eV of the gap. At 300, 600 and 900 K it is still rising at one of those limits."]}, "run_times": {"this_property": ["r²SCAN+SOC single point with band energies, 2 runs (15 atoms, 3×3×3 k-mesh): 10 s (bands at 10 k-points) and 16 s (bands at 49 k-points) on 16 vCPUs (AMD EPYC).", "r²SCAN+SOC single point with band energies (15 atoms, 3×3×3 k-mesh, bands at 2 k-points): 11 s on 4 vCPUs (AMD EPYC).", "BoltzTraP2, band interpolation and Boltzmann transport (15 atoms, 19 bands, 37 irreducible k-points): 7 s on 4 vCPUs (AMD EPYC).", "BoltzTraP2, band interpolation and search for valleys (15 atoms, 19 bands, 37 irreducible k-points): 2 s on 4 vCPUs (AMD EPYC).", "Together these used 8.3 vCPU-minutes."]}}